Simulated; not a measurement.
{"formula": "ScNbO4", "space_group": "C2/m", "property": "lattice thermal conductivity", "of": {"temperature_K": 600}, "method": {"name": "the phonons' Boltzmann equation with three-phonon, four-phonon and isotope scattering, and wave-like tunnelling between branches, on forces from r²SCAN", "program": "The DFT code, phono3py 4.13 and FourPhonon 1.3, with our own scripts for the force constants", "known_error": "In our test of r²SCAN near 300 K on 7 crystals with such strongly damped phonons, it was typically a factor of 1.4 from the measured value, and mostly too low."}, "notes": ["The crystal is taken as perfectly ordered, and any mixing of its elements on one kind of site, as in a solid solution, would usually lower the conductivity, and greatly if their masses differ widely.", "The conductivity is a mean over directions, for the perfect lattice as it is at 0 K, whether or not that survives to this temperature.", "The force constants were fitted to the forces in 118 randomly displaced supercells, with Born charges found by perturbation theory with r²SCAN.", "The strongest bonds set the cubic forces' share, which says little of a loosely held atom.", "The carriers' medians are weighted by the heat that each mode carries, and that of the free path needn't be the product of the other two. These medians follow whichever modes still carry the heat, so more scattering can raise them.", "Branches are counted from the lowest at each wavevector.", "The phonons' mesh has 910 wavevectors, and a listed mode's share of the heat is that of all its equivalent wavevectors together. The modes nearest Γ also stand for the longer waves that the mesh misses, so their shares, and those of the lowest frequencies, depend on the mesh.", "Tunnelling between branches is in the conductivity, and is left out of the shares of the heat and of the medians.", "Wavevectors q are in the reciprocal axes of the conventional cell.", "The remaining notes are on the crystal's structure and ground state.", "In a wide-gap oxide of Ti, V, Nb, Ta, Mo or W, the gap in r²SCAN is typically 0 to 15% below the measured edge of absorption, by our tests."], "caution": "Some of these results are doubtful; see the notes after them.", "structure": {"cell": {"a": 12.87, "b": 3.901, "c": 6.855, "beta": 107.11}, "sites": [["Sc", "4i", 0.1982, 0, 0.3022], ["Nb", "4i", 0.1015, 0, 0.7195], ["O", "4i", 0.0517, 0, 0.3658], ["O", "4i", 0.1358, 0, 0.9945], ["O", "4i", 0.25, 0, 0.6445], ["O", "4i", 0.3698, 0, 0.3013]], "relaxed_in": "r²SCAN", "starting_structure": "a calculated one from the Open Quantum Materials Database"}, "values": {"conductivity_W_per_m_K": 4.8, "conductivity_by_axis_W_per_m_K": {"a": 3.9, "b": 6.8, "c": 3.6}, "isotopically_pure_conductivity_W_per_m_K": 4.8, "conductivity_in_100_nm_grains_W_per_m_K": 3.8, "conductivity_by_axis_within_one_100_nm_grain_W_per_m_K": {"a": 3.0, "b": 5.6, "c": 2.9}, "frequency_below_which_heat_is_carried_in_100_nm_grains_cm-1": {"50%": 97, "90%": 442}, "percent_of_heat_by_the_lowest_three_branches_in_100_nm_grains": 62, "lattice_thermal_diffusivity_mm2_per_s": 1.7, "isochoric_heat_capacity_MJ_per_m3_K": 2.78, "heat_carriers": {"median_free_path_nm": 16, "median_speed_km_per_s": 3.5, "median_lifetime_ps": 3.5, "percent_of_heat_capacity_that_carries_half_the_heat": 1.1}, "frequency_below_which_heat_is_carried_cm-1": {"50%": 77, "90%": 364}, "percent_of_heat_by_frequency_cm-1": {"0 to 100": 62, "100 to 200": 17, "200 to 300": 7, "300 to 400": 5, "400 to 500": 2, "500 to 600": 2, "over 600": 5}, "percent_of_heat_by_branch": {"1": 33, "2": 24, "3": 13, "4": 4, "5": 2, "6": 1, "7 to 36": 23}, "modes_that_carry_the_most_heat": [{"branch": 1, "at": "q = (1/5, 0, 0)", "equivalent_wavevectors": 2, "frequency_cm-1": 17, "speed_km_per_s": 3.1, "lifetime_ps": 160, "percent_of_heat": 3.0}, {"branch": 2, "at": "q = (0, 1/13, 0)", "equivalent_wavevectors": 2, "frequency_cm-1": 22, "speed_km_per_s": 3.5, "lifetime_ps": 79, "percent_of_heat": 2.6}, {"branch": 1, "at": "q = (0, 1/13, 0)", "equivalent_wavevectors": 2, "frequency_cm-1": 18, "speed_km_per_s": 2.9, "lifetime_ps": 97, "percent_of_heat": 2.2}, {"branch": 1, "at": "q = (0, 1/13, 1/7)", "equivalent_wavevectors": 4, "frequency_cm-1": 30, "speed_km_per_s": 3.2, "lifetime_ps": 42, "percent_of_heat": 2.0}, {"branch": 2, "at": "q = (0, 0, 1/7)", "equivalent_wavevectors": 2, "frequency_cm-1": 21, "speed_km_per_s": 2.8, "lifetime_ps": 89, "percent_of_heat": 1.9}, {"branch": 1, "at": "q = (1/5, 1/13, 0)", "equivalent_wavevectors": 4, "frequency_cm-1": 29, "speed_km_per_s": 4.3, "lifetime_ps": 22, "percent_of_heat": 1.8}, {"branch": 2, "at": "q = (1/5, 0, 0)", "equivalent_wavevectors": 2, "frequency_cm-1": 21, "speed_km_per_s": 4.8, "lifetime_ps": 29, "percent_of_heat": 1.3}, {"branch": 3, "at": "q = (1/5, 0, 0)", "equivalent_wavevectors": 2, "frequency_cm-1": 42, "speed_km_per_s": 7.6, "lifetime_ps": 11, "percent_of_heat": 1.3}], "heat_capacity_weighted_anharmonic_linewidth_percent_of_frequency": 4.9, "cubic_forces_at_classical_thermal_displacements_percent_of_harmonic": 20, "four_phonon_percent_of_heat_carrying_phonons_scattering": 13, "tunnelling_percent_of_conductivity": 16}, "ground_state": {"method": "r²SCAN", "program": "dft", "energy_above_hull_meV_per_atom": 21, "magnetic_order": "none"}, "notes_on_the_results": {"notes": ["The conductivity would be 14% higher without four-phonon scattering, and 1% lower in the relaxation-time approximation.", "Our own correction for the longest sound waves, which phono3py's mesh samples poorly, gives 9% of the conductivity.", "The grains' walls are taken to scatter every phonon. The conductivity in grains includes 0.74 W/(m K) of tunnelling, which was calculated again with the walls' scattering added to the modes' widths. The values by axis within one grain include tunnelling.", "Tunnelling isn't calculated again for the mean values without four-phonon scattering and with one isotope of each element, but is held at 0.74 W/(m K).", "By the fitted force constants, the lowest optical mode at Γ is 88 cm⁻¹, moving the atoms mostly along b, with 90% of its kinetic energy on Nb; and the lowest mode of the waves that double the cell, at q = (0, 0, 1/2), is 48 cm⁻¹, moving the atoms mostly along b, with 59% of its kinetic energy on Nb, 25% on O and 16% on Sc. A mode can be low because its atoms are heavy, so these shares needn't show which atom is held most loosely.", "At 600 K its phonons are strongly damped. Heat then also shifts their frequencies, which is left out, and can change the value by a third or more.", "A separate calculation of its harmonic spectrum, by frozen waves, found no imaginary mode at its own wavevectors.", "The remaining notes are on the crystal's structure and ground state.", "The crystal lies 21 meV per atom above another structure of this formula, one from the Materials Project in space group P2/c."]}, "run_times": {"this_property": ["Drawing of randomly displaced supercells: 2 s on 4 vCPUs (AMD EPYC).", "r²SCAN single point, 100 runs: from 9 s (36 atoms, 4 k-points) to 29 s (60 atoms, 4 k-points) on 4 vCPUs (AMD EPYC), summing to 33 min.", "r²SCAN single point, 22 runs (60 atoms): from 10 s (2×2×2 k-mesh) to 19 s (12 k-points) on 16 vCPUs (AMD EPYC), summing to 4.8 min.", "r²SCAN DFPT permittivity and Born charges with their ground state (12 atoms, 72 k-points, further k-points of its own for the field's response): 11 s on 16 vCPUs (AMD EPYC).", "phono3py and FourPhonon, phonon Boltzmann transport with three-phonon scattering and randomly sampled four-phonon processes, after a fit of force constants to given forces (12 atoms, 910 three-phonon q-points): 7.7 min on 16 vCPUs (Intel Xeon).", "Together these used 5.6 vCPU-hours."]}}